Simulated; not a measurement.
{"material": "amorphous Ge₃₉S₆₁", "family": "infrared chalcogenide glasses", "design": {"base": "Ge", "second": "S", "second_percent": 61, "third": null, "third_percent": 0, "fourth": null, "fourth_percent": 0}, "nominal_atomic_percent": {"Ge": 39.0, "S": 61.0}, "method": "One cell of this glass, which learned potentials quenched from the melt and DFT then relaxed. One cell's values scatter about the glass's. The melts were cooled under a load, which was chosen to bring six trial glasses near their measured densities. So fast a quench leaves more disorder than a real glass has, and the composition may really crystallise or unmix. VASP then calculated the cells in r²SCAN+rVV10 at one k-point, without spin. A cell counts as relaxed if no force is over 0.15 eV/Å. A learned potential proposes how the ions follow a strain or a field, and directions in which it slides are pinned. That can leave one cell's modulus a fifth too high. The moduli are Voigt's averages, an upper bound. Neighbours are counted within 0.4 Å of the sum of their covalent radii but not across four-membered rings, and their means are over the atoms. The mean bond length averages each kind of bond's median. The formation energy is from the elements' crystals and molecules, whose runs had their own cutoff and k-meshes, with no correction. The electrons' responses are plain r²SCAN's. The spectrum is of independent electrons on a finer mesh, with the empty bands raised by HSE06's shift. Tauc's line is fitted where α is 100,000 to 400,000 per cm. The index is at 1550 nm, from that spectrum alone. The index leaves out the defects' absorption, below the Tauc gap or under 0.25 eV in r²SCAN. A nearly gapless cell's index can be a fifth from the others'.", "check_against_measurements": {"summary": "Against measurements on chalcogenide films and glasses, this method's mean error, and its root-mean-square error in a change, were: density 3% low and 4% (32 cases, and 1 with no value); Young's modulus 14% low and 20% (32 cases); index 7% high and 11% (18 cases); dielectric constant κ 4% high and 24% (8 cases, and 2 with no value); Tauc gap 22% low and 29% (27 cases). Over amorphous materials of all sorts, they were 1% high and 2% for 50 bond lengths, and 1% high and 13% for 53 coordination numbers. Between like materials the Tauc gap did no better than predicting no change. There were too few cases to judge dielectric constant κ. No formation energy or thermal conductivity was compared.", "properties": {"density": {"bar": "met", "least_change_taken_as_resolved": "10%"}, "Young's modulus": {"bar": "missed, with an error in a change of 20%, against a bar of 13% and 44% for predicting no change", "least_change_taken_as_resolved": "22%"}, "refractive index": {"bar": "missed, with an error in a change of 11%, against a bar of 3.5% and 22% for predicting no change", "least_change_taken_as_resolved": "13%"}, "mean bond length": {"bar": "missed, with an error in a change of 2.7% among films, against a bar of 2% and 22% for predicting no change", "least_change_taken_as_resolved": "4%"}, "mean coordination number": {"bar": "missed, with an error in a change of 13% (15% among films), against a bar of 10% and 69% for predicting no change", "least_change_taken_as_resolved": "17%"}}, "failed": {"Tauc gap, between like materials": "an error in a change of 29%, against a bar of 9% and 24% for predicting no change"}}, "atoms_in_the_cell": {"Ge": 39, "S": 61}, "density_g_per_cm3": 3.168, "youngs_modulus_gpa": 26.234, "mean_coordination": 2.72, "mean_bond_length_angstrom": 2.265, "formation_energy_ev_per_atom": -0.255, "bulk_modulus_gpa": 17.248, "shear_modulus_gpa": 10.523, "failures": [], "structure_from_the_learned_potential": {"cubic_cell_side_angstrom": 13.569, "positions_angstrom": {"Ge": [[2.442, 11.992, 12.597], [8.03, 13.392, 3.44], [7.766, 8.851, 1.657], [12.527, 11.487, 4.929], [12.856, 12.579, 12.292], [1.807, 8.064, 10.124], [5.394, 12.637, 7.588], [1.111, 9.232, 2.915], [4.838, 2.028, 9.765], [0.66, 0.986, 4.502], [4.21, 4.838, 5.063], [10.464, 11.018, 10.542], [9.996, 2.712, 4.419], [6.53, 4.303, 12.645], [7.126, 1.161, 0.459], [0.127, 7.383, 0.288], [11.364, 0.786, 10.024], [12.562, 4.109, 9.717], [3.325, 1.82, 6.638], [4.12, 9.405, 7.852], [9.418, 11.28, 3.371], [12.003, 8.176, 5.701], [10.328, 5.862, 3.64], [4.18, 5.893, 8.55], [6.273, 7.979, 5.672], [2.431, 8.317, 0.107], [8.732, 9.524, 5.148], [9.373, 3.365, 8.56], [7.806, 9.948, 9.426], [7.417, 8.741, 11.79], [4.914, 12.827, 1.562], [12.302, 6.715, 11.88], [9.228, 13.195, 6.881], [3.894, 2.114, 13.112], [5.925, 4.266, 9.348], [11.704, 5.209, 6.633], [2.343, 6.03, 2.366], [1.093, 0.822, 1.574], [8.642, 6.69, 0.84]], "S": [[0.461, 12.39, 0.669], [6.942, 5.205, 1.031], [11.469, 0.772, 12.255], [1.71, 2.22, 13.539], [7.631, 2.397, 12.249], [6.787, 9.361, 3.58], [10.772, 3.124, 6.804], [0.997, 10.628, 4.627], [9.263, 10.435, 1.294], [6.269, 0.819, 8.588], [11.507, 12.074, 3.069], [0.482, 5.433, 1.335], [4.68, 11.19, 9.125], [13.202, 8.144, 10.31], [10.056, 9.142, 9.52], [4.299, 4.139, 12.365], [9.242, 1.231, 9.293], [12.836, 8.887, 1.733], [13.492, 4.709, 11.603], [9.186, 7.463, 12.397], [1.896, 7.461, 4.002], [10.556, 5.697, 1.418], [13.05, 1.785, 2.757], [13.008, 1.974, 9.188], [11.291, 10.357, 6.377], [1.955, 9.067, 8.153], [7.05, 5.497, 10.855], [5.117, 1.854, 1.397], [2.358, 0.14, 3.266], [13.478, 5.153, 7.961], [10.383, 4.588, 10.094], [8.663, 4.632, 4.374], [2.633, 5.979, 10.154], [3.84, 6.79, 0.882], [7.327, 11.814, 6.742], [11.658, 10.73, 12.418], [10.291, 8.116, 3.899], [5.069, 2.867, 5.727], [6.193, 9.126, 0.041], [2.71, 10.032, 1.532], [4.423, 0.651, 11.532], [3.604, 13.181, 6.33], [3.003, 4.15, 3.302], [5.607, 6.257, 4.201], [7.481, 4.123, 7.711], [6.778, 12.621, 0.147], [5.869, 13.003, 3.635], [5.44, 7.754, 8.633], [0.995, 12.53, 10.898], [12.302, 5.147, 4.465], [8.686, 1.47, 1.992], [2.876, 2.311, 8.773], [13.115, 13.359, 6.009], [1.368, 2.576, 5.865], [3.011, 9.261, 11.702], [2.946, 5.69, 6.701], [10.483, 6.947, 7.088], [8.283, 1.218, 5.318], [11.667, 12.341, 9.159], [8.407, 11.739, 10.885], [4.503, 9.579, 5.72]]}}, "structure_relaxed_by_dft": {"cubic_cell_side_angstrom": 13.59, "positions_angstrom": {"Ge": [[2.408, 11.939, 12.781], [8.022, 13.398, 3.503], [7.738, 8.829, 1.738], [12.538, 11.538, 4.912], [12.839, 12.559, 12.356], [1.868, 8.113, 10.129], [5.409, 12.667, 7.602], [1.068, 9.27, 2.828], [4.869, 2.053, 9.764], [0.68, 1.024, 4.526], [4.187, 4.834, 5.02], [10.45, 11.018, 10.58], [9.986, 2.761, 4.39], [6.574, 4.277, 12.65], [7.105, 1.116, 0.466], [0.093, 7.396, 0.164], [11.386, 0.746, 10.012], [12.593, 4.086, 9.756], [3.33, 1.848, 6.67], [4.237, 9.397, 7.908], [9.408, 11.286, 3.449], [12.064, 8.187, 5.719], [10.39, 5.912, 3.648], [4.194, 5.9, 8.585], [6.317, 7.856, 5.61], [2.43, 8.267, 0.04], [8.861, 9.535, 5.254], [9.407, 3.345, 8.53], [7.849, 9.92, 9.377], [7.3, 8.751, 11.848], [4.869, 12.842, 1.629], [12.233, 6.772, 11.766], [9.304, 13.248, 6.892], [3.92, 2.112, 13.091], [5.968, 4.269, 9.356], [11.745, 5.201, 6.641], [2.293, 6.043, 2.348], [1.102, 0.867, 1.586], [8.612, 6.683, 0.88]], "S": [[0.402, 12.438, 0.747], [6.927, 5.164, 1.039], [11.472, 0.758, 12.251], [1.724, 2.197, 13.506], [7.667, 2.351, 12.285], [6.821, 9.348, 3.684], [10.809, 3.113, 6.772], [0.975, 10.68, 4.55], [9.211, 10.449, 1.362], [6.263, 0.904, 8.47], [11.453, 12.194, 3.109], [0.451, 5.463, 1.281], [4.779, 11.213, 9.18], [13.305, 8.287, 10.319], [10.091, 9.127, 9.545], [4.337, 4.139, 12.333], [9.264, 1.188, 9.241], [12.838, 8.939, 1.628], [13.496, 4.717, 11.629], [9.092, 7.482, 12.448], [1.866, 7.527, 3.958], [10.57, 5.735, 1.417], [13.096, 1.853, 2.777], [13.027, 1.948, 9.178], [11.32, 10.379, 6.381], [2.061, 9.102, 8.15], [7.133, 5.47, 10.866], [5.105, 1.849, 1.391], [2.376, 0.179, 3.273], [13.506, 5.155, 7.992], [10.394, 4.547, 10.088], [8.696, 4.728, 4.397], [2.586, 5.979, 10.139], [3.839, 6.777, 0.906], [7.385, 11.87, 6.807], [11.574, 10.747, 12.502], [10.363, 8.157, 3.874], [5.065, 2.872, 5.701], [6.153, 9.158, 0.129], [2.693, 10.043, 1.436], [4.489, 0.656, 11.51], [3.55, 13.204, 6.425], [2.861, 4.154, 3.344], [5.525, 6.253, 4.056], [7.515, 4.127, 7.693], [6.687, 12.602, 0.141], [5.846, 13.052, 3.695], [5.479, 7.743, 8.788], [0.977, 12.334, 11.013], [12.377, 5.185, 4.477], [8.692, 1.392, 1.983], [2.902, 2.432, 8.794], [13.171, 13.385, 6.027], [1.348, 2.596, 5.937], [3.147, 9.228, 11.705], [3.008, 5.766, 6.69], [10.509, 6.944, 7.087], [8.306, 1.25, 5.347], [11.699, 12.306, 9.183], [8.377, 11.749, 10.811], [4.639, 9.594, 5.784]]}}, "run_times": ["melt and quench on a learned NEP in LAMMPS, and an anneal on PET-MAD-S 1.6, 6 runs (100 atoms): 993 to 1,703 s each on 4 vCPUs (AMD EPYC).", "r²SCAN+rVV10 relaxation in VASP, 6 runs (100 atoms): 307 to 1,645 s each on 16 vCPUs (AMD EPYC, Intel Xeon).", "r²SCAN response to a field in VASP, 4 runs (100 atoms): 1,310 to 2,138 s each on 16 vCPUs (AMD EPYC, Intel Xeon).", "r²SCAN+rVV10 elastic constants in VASP, 6 runs (100 atoms): 597 to 1,232 s each on 16 vCPUs (AMD EPYC, Intel Xeon).", "HSE06 levels in VASP, 4 runs (100 atoms): 125 to 204 s each on 16 vCPUs (AMD EPYC, Intel Xeon).", "r²SCAN optical spectrum in VASP, 4 runs (100 atoms): 382 to 591 s each on 16 vCPUs (AMD EPYC, Intel Xeon).", "r²SCAN+rVV10 force constants in VASP, 3 runs (100 atoms): 404 to 916 s each on 16 vCPUs (AMD EPYC, Intel Xeon)."]}